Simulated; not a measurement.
{"formula": "BaSb2B4O12", "space_group": "C2/c", "property": "Raman spectrum", "method": {"name": "harmonic modes at Γ, from force constants, Born charges and Raman tensors by perturbation theory in r²SCAN, with Placzek's formula for a powder's areas at 532 nm and 300 K, off resonance", "program": "The DFT code, with our own scripts for the modes, their symmetries and their areas", "known_error": "In our tests on 40 insulators, half of 110 measured Raman lines were met within 1.4%, and nine in ten within 7%; the line of largest area was the one that is measured strongest in 8 of 10 crystals (whose spectra we took from memory), and no efficiency was set against a measured one."}, "notes": ["Strongest means of largest area. Widths aren't calculated, and a narrow line may stand taller.", "Only a few kinds of bond are examined in naming a mode's motion, so it may also stretch others.", "The values leave out spin–orbit coupling.", "The remaining notes are on the crystal's structure and ground state.", "The gap in r²SCAN is typically 20 to 30% too narrow, by our tests."], "values": {"lines_allowed_by_symmetry": 54, "strongest_line_cm-1": 416, "strongest_line_percent_of_area": 17, "strongest_line_efficiency_1e-9_per_cm_per_sr": 54, "total_efficiency_1e-9_per_cm_per_sr": 320, "lines": [{"frequency_cm-1": 59, "symmetry": "Bg", "area_percent_of_strongest": 13, "kinetic_energy_and_motion": "Ba 95%"}, {"frequency_cm-1": 69, "symmetry": "Bg", "area_percent_of_strongest": 2, "kinetic_energy_and_motion": "Ba 66%, O 19%"}, {"frequency_cm-1": 78, "symmetry": "Ag", "area_percent_of_strongest": 18, "kinetic_energy_and_motion": "Ba 70%, O 18%"}, {"frequency_cm-1": 106, "symmetry": "Bg", "area_percent_of_strongest": 4, "kinetic_energy_and_motion": "O 40%, Sb 32%, Ba 23%"}, {"frequency_cm-1": 106, "symmetry": "Ag", "area_percent_of_strongest": 19, "kinetic_energy_and_motion": "O 62%, Ba 24%"}, {"frequency_cm-1": 116, "symmetry": "Bg", "area_percent_of_strongest": 6, "kinetic_energy_and_motion": "O 84%"}, {"frequency_cm-1": 141, "symmetry": "Bg", "area_percent_of_strongest": 3, "kinetic_energy_and_motion": "O 54%, Sb 25%"}, {"frequency_cm-1": 151, "symmetry": "Ag", "area_percent_of_strongest": 11, "kinetic_energy_and_motion": "O 60%, Sb 19%"}, {"frequency_cm-1": 171, "symmetry": "Ag", "area_percent_of_strongest": 5, "kinetic_energy_and_motion": "O 88%; bends B₂O₅ groups"}, {"frequency_cm-1": 184, "symmetry": "Bg", "area_percent_of_strongest": 5, "kinetic_energy_and_motion": "O 85%; bends B₂O₅ groups"}, {"frequency_cm-1": 197, "symmetry": "Ag", "area_percent_of_strongest": 19, "kinetic_energy_and_motion": "O 81%"}, {"frequency_cm-1": 209, "symmetry": "Bg", "area_percent_of_strongest": 5, "kinetic_energy_and_motion": "O 86%; bends B₂O₅ groups"}, {"frequency_cm-1": 222, "symmetry": "Ag", "area_percent_of_strongest": 11, "kinetic_energy_and_motion": "O 74%, Sb 19%"}, {"frequency_cm-1": 239, "symmetry": "Bg", "area_percent_of_strongest": "<1", "kinetic_energy_and_motion": "O 73%, Sb 18%"}, {"frequency_cm-1": 250, "symmetry": "Ag", "area_percent_of_strongest": 12, "kinetic_energy_and_motion": "O 88%"}, {"frequency_cm-1": 254, "symmetry": "Bg", "area_percent_of_strongest": 6, "kinetic_energy_and_motion": "O 85%"}, {"frequency_cm-1": 274, "symmetry": "Bg", "area_percent_of_strongest": 2, "kinetic_energy_and_motion": "O 58%, Sb 32%"}, {"frequency_cm-1": 278, "symmetry": "Ag", "area_percent_of_strongest": 7, "kinetic_energy_and_motion": "O 82%"}, {"frequency_cm-1": 312, "symmetry": "Ag", "area_percent_of_strongest": 60, "kinetic_energy_and_motion": "O 84%"}, {"frequency_cm-1": 327, "symmetry": "Bg", "area_percent_of_strongest": "<1", "kinetic_energy_and_motion": "O 90%"}, {"frequency_cm-1": 336, "symmetry": "Ag", "area_percent_of_strongest": 9, "kinetic_energy_and_motion": "O 93%"}, {"frequency_cm-1": 339, "symmetry": "Bg", "area_percent_of_strongest": "<1", "kinetic_energy_and_motion": "O 65%, Sb 26%"}, {"frequency_cm-1": 397, "symmetry": "Bg", "area_percent_of_strongest": 1, "kinetic_energy_and_motion": "O 85%"}, {"frequency_cm-1": 416, "symmetry": "Ag", "area_percent_of_strongest": 100, "kinetic_energy_and_motion": "O 90%"}, {"frequency_cm-1": 429, "symmetry": "Ag", "area_percent_of_strongest": "<1", "kinetic_energy_and_motion": "O 93%"}, {"frequency_cm-1": 437, "symmetry": "Bg", "area_percent_of_strongest": 6, "kinetic_energy_and_motion": "O 91%"}, {"frequency_cm-1": 474, "symmetry": "Bg", "area_percent_of_strongest": "<1", "kinetic_energy_and_motion": "O 91%"}, {"frequency_cm-1": 484, "symmetry": "Ag", "area_percent_of_strongest": 16, "kinetic_energy_and_motion": "O 97%"}, {"frequency_cm-1": 508, "symmetry": "Bg", "area_percent_of_strongest": "<1", "kinetic_energy_and_motion": "O 81%, B 18%; bends B₂O₅ groups"}, {"frequency_cm-1": 517, "symmetry": "Ag", "area_percent_of_strongest": 59, "kinetic_energy_and_motion": "O 80%, B 16%; bends B₂O₅ groups"}, {"frequency_cm-1": 588, "symmetry": "Bg", "area_percent_of_strongest": 3, "kinetic_energy_and_motion": "O 84%; bends B₂O₅ groups"}, {"frequency_cm-1": 591, "symmetry": "Ag", "area_percent_of_strongest": 10, "kinetic_energy_and_motion": "O 80%; bends B₂O₅ groups"}, {"frequency_cm-1": 644, "symmetry": "Bg", "area_percent_of_strongest": 2, "kinetic_energy_and_motion": "B 61%, O 39%; bends B₂O₅ groups"}, {"frequency_cm-1": 649, "symmetry": "Ag", "area_percent_of_strongest": "<1", "kinetic_energy_and_motion": "B 65%, O 34%; bends B₂O₅ groups"}, {"frequency_cm-1": 681, "symmetry": "Ag", "area_percent_of_strongest": 25, "kinetic_energy_and_motion": "O 76%, B 23%; bends B₂O₅ groups"}, {"frequency_cm-1": 683, "symmetry": "Bg", "area_percent_of_strongest": "<1", "kinetic_energy_and_motion": "O 66%, B 34%; bends B₂O₅ groups"}, {"frequency_cm-1": 685, "symmetry": "Bg", "area_percent_of_strongest": "<1", "kinetic_energy_and_motion": "O 52%, B 48%; bends B₂O₅ groups"}, {"frequency_cm-1": 703, "symmetry": "Ag", "area_percent_of_strongest": 43, "kinetic_energy_and_motion": "O 52%, B 48%; bends B₂O₅ groups"}, {"frequency_cm-1": 727, "symmetry": "Ag", "area_percent_of_strongest": 48, "kinetic_energy_and_motion": "O 67%, B 33%; bends B₂O₅ groups"}, {"frequency_cm-1": 728, "symmetry": "Bg", "area_percent_of_strongest": 4, "kinetic_energy_and_motion": "O 73%, B 25%; bends B₂O₅ groups"}, {"frequency_cm-1": 772, "symmetry": "Ag", "area_percent_of_strongest": 5, "kinetic_energy_and_motion": "O 93%; stretches Sb–O"}, {"frequency_cm-1": 794, "symmetry": "Bg", "area_percent_of_strongest": "<1", "kinetic_energy_and_motion": "O 91%; stretches Sb–O"}, {"frequency_cm-1": 884, "symmetry": "Ag", "area_percent_of_strongest": 28, "kinetic_energy_and_motion": "O 85%; stretches B–O symmetrically"}, {"frequency_cm-1": 888, "symmetry": "Bg", "area_percent_of_strongest": 7, "kinetic_energy_and_motion": "O 86%; stretches B–O symmetrically"}, {"frequency_cm-1": 1029, "symmetry": "Bg", "area_percent_of_strongest": "<1", "kinetic_energy_and_motion": "O 95%; stretches B–O symmetrically"}, {"frequency_cm-1": 1036, "symmetry": "Ag", "area_percent_of_strongest": 1, "kinetic_energy_and_motion": "O 96%; stretches B–O symmetrically"}, {"frequency_cm-1": 1218, "symmetry": "Bg", "area_percent_of_strongest": 3, "kinetic_energy_and_motion": "B 59%, O 41%; stretches B–O antisymmetrically"}, {"frequency_cm-1": 1229, "symmetry": "Ag", "area_percent_of_strongest": 3, "kinetic_energy_and_motion": "B 59%, O 41%; stretches B–O antisymmetrically"}, {"frequency_cm-1": 1290, "symmetry": "Bg", "area_percent_of_strongest": 1, "kinetic_energy_and_motion": "B 74%, O 26%; stretches B–O antisymmetrically"}, {"frequency_cm-1": 1317, "symmetry": "Ag", "area_percent_of_strongest": 2, "kinetic_energy_and_motion": "B 74%, O 26%; stretches B–O antisymmetrically"}, {"frequency_cm-1": 1339, "symmetry": "Bg", "area_percent_of_strongest": 2, "kinetic_energy_and_motion": "B 73%, O 27%; stretches B–O symmetrically"}, {"frequency_cm-1": 1358, "symmetry": "Ag", "area_percent_of_strongest": "<1", "kinetic_energy_and_motion": "B 71%, O 29%; stretches B–O symmetrically"}, {"frequency_cm-1": 1383, "symmetry": "Bg", "area_percent_of_strongest": "<1", "kinetic_energy_and_motion": "B 72%, O 28%; stretches B–O antisymmetrically"}, {"frequency_cm-1": 1388, "symmetry": "Ag", "area_percent_of_strongest": 1, "kinetic_energy_and_motion": "B 71%, O 29%; stretches B–O antisymmetrically"}], "optical_modes_by_where_symmetry_allows_them": {"Raman": "26Ag + 28Bg", "infrared": "28Au + 29Bu"}, "mean_electronic_permittivity": 3.06}, "structure": {"cell": {"a": 6.982, "b": 11.857, "c": 11.108, "beta": 102.64}, "sites": [["Ba", "4e", 0, 0.5339, 0.25], ["Sb", "4c", 0.25, 0.25, 0], ["Sb", "4e", 0, 0.1924, 0.25], ["B", "8f", 0.1175, 0.0273, 0.8915], ["B", "8f", 0.1482, 0.1719, 0.6203], ["O", "8f", 0.0279, 0.2617, 0.5872], ["O", "8f", 0.0768, 0.0621, 0.6232], ["O", "8f", 0.1531, 0.3186, 0.3423], ["O", "8f", 0.1627, 0.0768, 0.3543], ["O", "8f", 0.1939, 0.1824, 0.1486], ["O", "8f", 0.2255, 0.4049, 0.0624]], "relaxed_in": "r²SCAN", "starting_structure": "a measured one from the Crystallography Open Database"}, "ground_state": {"method": "r²SCAN", "program": "dft", "energy_above_hull_meV_per_atom": 0, "magnetic_order": "none"}, "notes_on_the_results": {"notes": ["In the vibration at 416 cm⁻¹, with the largest move of an atom taken as 0.1 Å, the first-order changes of length include −0.01 to +0.06 Å for Sb–O (1.94 to 1.99 Å long, and changing most at 1.97) and −0.09 to +0.02 Å for Ba–O (2.81 to 3.25 Å long, and changing most at 2.87).", "For the three strongest lines, the sites with at least 15% of the kinetic energy are: O3 (43%), O5 (19%) and O1 (16%) in the Ag line at 416 cm⁻¹; O3 (29%) and O6 (21%) in the Ag line at 312 cm⁻¹; O4 (28%), O6 (24%) and O1 (19%) in the Ag line at 517 cm⁻¹. An element's sites are numbered in the structure's order.", "A separate calculation of its harmonic spectrum, by frozen waves, found no imaginary mode at its own wavevectors."]}, "run_times": {"this_property": ["r²SCAN DFPT Γ-point phonons, permittivity and Born charges with their ground state (38 atoms, 24 k-points, further k-points of its own for the field's response): 1.9 min on 16 vCPUs (AMD EPYC).", "r²SCAN DFPT Raman tensors and χ⁽²⁾ with their ground state (38 atoms, 18 k-points, further k-points of its own for the field's response): 68 s on 16 vCPUs (AMD EPYC).", "Together these used 49 vCPU-minutes."]}}